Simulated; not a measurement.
{"formula": "PtAu2Zn8", "space_group": "C2/m", "property": "plasma frequency and Fermi velocity", "method": {"name": "r²SCAN", "program": "The DFT code and BoltzTraP2 26.3.1", "known_error": "In our tests on 28 metals, its plasma frequencies missed the measured ones by 13% in the median and were mostly too high, most of all in the magnets Fe and FeSn, at 1.7 and 2.6 times the measured."}, "notes": ["BoltzTraP2 interpolated the bands from 7687 irreducible k-points. The sums over the Fermi surface are at 300 K, without spin–orbit coupling. The plasma frequency is Drude's, unscreened. All electrons are taken to have one mean free path λ, which isn't calculated. Correlations that make electrons heavier are left out."], "structure": {"cell": {"a": 17.256, "b": 4.357, "c": 4.66, "beta": 103.86}, "sites": [["Pt", "2a", 0, 0, 0], ["Au", "4i", 0.3308, 0, 0.2355], ["Zn", "4i", 0.076, 0, 0.5545], ["Zn", "4i", 0.1586, 0, 0.0994], ["Zn", "4i", 0.2512, 0, 0.6642], ["Zn", "4i", 0.4237, 0, 0.8197]], "relaxed_in": "r²SCAN", "starting_structure": "a calculated one from the Alexandria database"}, "values": {"plasma_frequency_eV": 7.19, "rms_fermi_velocity_1e5_m_per_s": 10.3, "resistivity_times_mean_free_path_1e-16_ohm_m2": 10.4, "lowest_plasma_frequency_eV": 6.33, "highest_plasma_frequency_eV": 7.98, "resistivity_times_mean_free_path_along_best_axis_1e-16_ohm_m2": 8.85, "resistivity_times_mean_free_path_along_worst_axis_1e-16_ohm_m2": 13.1}, "ground_state": {"method": "r²SCAN", "program": "dft", "energy_above_hull_meV_per_atom": 32, "magnetic_order": "none"}, "notes_on_the_results": {"notes": ["The plasma frequency is 7.98 eV along b, 7.18 at 15° from c and 6.33 at 15° from the normal to the bc plane, with a root mean square of 7.19. On their own k-mesh, these sums have 0.29 states per eV and atom at the Fermi level.", "The resistivity times λ is 8.85 × 10⁻¹⁶ Ω m² along b, 10.0 at 11° from c and 13.1 at 11° from the normal to the bc plane, with a harmonic mean of 10.4."]}, "run_times": {"this_property": ["r²SCAN single point with band energies, 14 runs (11 atoms, 280 k-points): from 16 s (bands at 137 k-points) to 39 s (bands at 1,537 k-points) on 16 vCPUs (AMD EPYC), summing to 6.9 min.", "BoltzTraP2, band interpolation and Boltzmann transport, 4 runs (11 atoms, 7 bands): from 18 s (352 irreducible k-points) to 45 s (2,563 irreducible k-points) on 4 vCPUs (AMD EPYC), summing to 1.7 min.", "BoltzTraP2, band interpolation and Boltzmann transport (11 atoms, 7 bands, 7,687 irreducible k-points): 2.9 min on 32 vCPUs (AMD EPYC).", "Together these used 3.5 vCPU-hours."]}}